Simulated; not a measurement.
{"title": "Diffusion of Hf through ZrSi₂, by Zr vacancies", "series": ["Guests in ZrSi₂, on the Zr site", "Hf in silicides, on a metal's site"], "method": "Plane-wave PAW DFT in our DFT code, in a neutral periodic cell of the ideal crystal, of fixed size, at 0 K, with no zero-point energy or spin–orbit coupling. The learned potentials PET-MAD-S 1.6 and PET-OMat-S 1.0 proposed starting structures, and give none of the values. r²SCAN relaxed them with quicker settings: a 2×2×2 k-mesh, a smearing of 0.2 eV, coarser grids, larger cores for a host's late metals, and plane waves that fade out around 390 eV. r²SCAN's energies are single points at those structures, on a 5×5×5 mesh (interpolated from a coarser one) with that cutoff at 390 eV and a search for lower electronic and magnetic states, and are extrapolated from a smearing of 0.1 eV to none. PBEsol, RPBE and optB86b-vdW gave single points on the coarse mesh, with spin only where r²SCAN has moments and with those structures stretched to each one's own lattice, and take r²SCAN's correction for the mesh.", "search": "As the barrier was high, each potential led a search of its own. In the one that is kept, the potential found 24 forms and tried 148 paths between them. Over both, r²SCAN made 66 relaxations, screened the saddles that could matter by single points, and made 64 climbing-image elastic bands, from bent starts. No saddle's vibrations were calculated. The search allows one vacancy, within 6.6 Å of the guest, and at most one host atom on a wrong site, so it leaves out clusters of vacancies. This is diffusion through the perfect lattice, while in a real film grain boundaries are often much faster.", "definitions": "The migration barrier is the highest saddle of the lowest path found on which the guest can travel without end, over the defect's lowest form. The pair has to travel as a whole, so the vacancy must also get round the guest, or leave it and come back. A binding energy is positive where the two attract. The activation energies are the highest saddle over the lone guest on its site, with and without the cost of making the vacancy, and hold at low temperature while few guests are paired. But where a vacancy costs less than the binding energy, most guests on these sites are paired in equilibrium, so the one with equilibrium vacancies counts from the pair, and equals the migration barrier. Clusters aren't allowed for. A guest that prefers another sort of site has to pay that difference too. A removed host atom goes to a reservoir at either of two limits. Each is where the host meets that pure element (hexagonal close-packed Zr; diamond-cubic Si) or, if that comes first, where the other element's vacancies cost nothing. Each method has its own limits, which are named as in r²SCAN. These are outer bounds, which ignore antisites, the host's other compounds and any that the guest would form. A relaxation volume is by how much the defect would swell the crystal at a fixed shape (which the bulk modulus also assumes), and directions are on the conventional cell's three axes.", "known_errors": "Against measurements, the main method's activation energies with equilibrium vacancies, taken at a pure element's chemical potential or midway between the two and not at these records' narrower limits, were 51% off on average (2.25 eV, and at worst 101% too high, for Mo in MoSi₂) for 10 cases in TiC, ZrC, NbC, NiAl, MoSi₂, TiSi₂, CoSi₂ and TiN, and 9 were too high. That misses our mark for the values. The other functionals erred alike. The cell's size and the search's limits explain a part. The rest, which wasn't tested, is probably that real samples are off stoichiometry, and diffuse by clusters of defects or along boundaries. So diffusion in a real film may be many decades faster. The barrier wasn't checked apart from the other terms. In tests, a final mesh 1.6 times as dense moved 9 barriers by 0.01 eV on average (0.4% of their size, and 0.03 eV at most), and 21 vacancies' formation energies by 0.03 eV on average (1.4% of their size, and 0.13 eV at most). Cells of twice the size moved 14 barriers by 0.09 eV on average (3.0% of their size, and 0.39 eV at most), and 12 vacancies' formation energies by 0.07 eV on average (2.3% of their size, and 0.29 eV at most). VASP in our DFT code's place moved 7 barriers by 0.01 eV on average (0.3% of their size, and 0.02 eV at most), and 4 vacancies' formation energies by 0.01 eV on average (0.3% of their size, and 0.02 eV at most). The search can miss a lower path or form. Of 53 routes that a test searched again, twice as hard and with other potentials, 4 ended with a saddle or a resting form over 0.1 eV lower, and 2 with one that much higher, by up to 23% of the barrier. Binding energies are less sure in proportion. The denser mesh moved 7 of them by 0.03 eV on average (9% of their size, and 0.06 eV at most), and the larger cells moved 10 by 0.04 eV (10%, and 0.14 eV at most).", "host": {"name": "ZrSi₂", "structure": "ZrSi₂ type (C49)", "space_group": "Cmcm (63)", "r²SCAN lattice constants, Å": [3.688, 14.868, 3.666], "r²SCAN bulk modulus, GPa": 133, "supercell": "120 sites, at least 13.93 Å from their images", "formation energy, eV per atom": {"r²SCAN": -0.66, "PBEsol": -0.76, "RPBE": -0.63, "optB86b-vdW": -0.67}, "r²SCAN mean Bader charges, e": {"Zr": 1.44, "Si": -0.72}, "r²SCAN chemical potentials, in eV from the pure elements'": {"Zr-rich (where Si vacancies cost nothing)": {"Zr": -0.4, "Si": -0.79}, "Si-rich": {"Zr": -1.99, "Si": 0.0}}}, "values": {"migration barrier, eV": {"r²SCAN": 5.28, "PBEsol": 5.59, "RPBE": 5.04, "optB86b-vdW": 5.27}, "vacancy's formation energy, eV": {"against pure Zr": {"r²SCAN": 3.59, "PBEsol": 3.58, "RPBE": 3.28, "optB86b-vdW": 3.44}, "Zr-rich (where Si vacancies cost nothing)": {"r²SCAN": 3.19, "PBEsol": 3.58, "RPBE": 3.05, "optB86b-vdW": 3.44}, "Si-rich": {"r²SCAN": 1.6, "PBEsol": 1.3, "RPBE": 1.39, "optB86b-vdW": 1.43}}, "activation energy with equilibrium vacancies, eV": {"Zr-rich (where Si vacancies cost nothing)": {"r²SCAN": 8.42, "PBEsol": 9.13, "RPBE": 8.06, "optB86b-vdW": 8.67}, "Si-rich": {"r²SCAN": 6.84, "PBEsol": 6.85, "RPBE": 6.4, "optB86b-vdW": 6.66}}, "binding energy of the lowest pair, eV": {"r²SCAN": 0.05, "PBEsol": 0.04, "RPBE": 0.03, "optB86b-vdW": 0.04}, "activation energy at a fixed concentration of vacancies, eV": {"r²SCAN": 5.23, "PBEsol": 5.55, "RPBE": 5.01, "optB86b-vdW": 5.23}, "r²SCAN binding energy of a pair 6.34 Å apart, partly with the quicker settings, eV": 0.0, "the path's highest hop that moves the guest": {"in which": "the guest moves 3.72 Å", "its top over the lowest pair, eV": {"r²SCAN": 5.22, "PBEsol": 5.55, "RPBE": 4.98, "optB86b-vdW": 5.2}}, "directions": "That barrier is for travel within the (0 1 0) plane or any equivalent. A vacancy that goes further than 6.6 Å from the guest wasn't tried, and might open more directions at that barrier.", "migration barrier in all three dimensions (an upper bound), eV": {"r²SCAN": 5.48, "PBEsol": 5.7, "RPBE": 5.23, "optB86b-vdW": 5.59}, "agreement": "r²SCAN, PBEsol, RPBE and optB86b-vdW put the migration barrier from 5.04 to 5.59 eV, a spread of 10% of r²SCAN's value."}, "rates": {"about": "Each is log₁₀ of a rate in s⁻¹, as ν exp(−E/kT) with that functional's energy. ν is 4.5 THz, the frequency in a sine-shaped well of the limiting hop's r²SCAN height, length and mass. That leaves out the entropy and the number of equivalent hops, which can add two or more decades, and an error of 0.1 eV is 0.75 decades at 400 °C.", "one pair's passages over the highest saddle": {"100 °C": {"r²SCAN": -58.7, "PBEsol": -62.9, "RPBE": -55.4, "optB86b-vdW": -58.5}, "400 °C": {"r²SCAN": -26.9, "PBEsol": -29.2, "RPBE": -25.1, "optB86b-vdW": -26.8}, "800 °C": {"r²SCAN": -12.1, "PBEsol": -13.6, "RPBE": -11.0, "optB86b-vdW": -12.1}}}, "the lowest form, in r²SCAN": {"form": "The guest is on a site of Zr, 0.03 Å from its centre. Empty site: Zr (3.7 Å from the guest).", "guest's nearest atoms' distances, Å": {"Si": [2.66, 2.66, 2.71, 2.71, 2.79, 2.8, 2.81, 2.81, 2.93, 2.93]}, "guest's Bader charge, e": 1.45, "guest's Bader volume, Å³": 13.5, "guest's moment, μB": 0.0, "relaxation volume, Å³": -9.9, "atoms around the guest (x y z from it, Å)": "Si 1.70 0.67 1.93; Si -1.70 0.67 1.93; Si -1.84 0.81 -1.81; Si 1.85 0.81 -1.81; Si 0.00 -2.03 1.91; Si 0.00 -2.14 -1.80; Si -1.84 -2.12 0.02; Si 1.84 -2.12 0.02; Si 1.85 2.27 0.07; Si -1.85 2.27 0.07"}, "the highest saddle, in r²SCAN": {"on a hop in which": "an atom of Zr moves 3.68 Å", "that atom's nearest atoms' distances, Å": {"Si": [2.37, 2.42, 2.68, 2.68, 2.82, 2.98]}, "guest's nearest atoms' distances, Å": {"Si": [2.66, 2.69, 2.7, 2.7, 2.81, 2.82, 2.82, 2.83, 2.93]}, "guest's Bader charge, e": 1.47, "guest's Bader volume, Å³": 13.8, "guest's moment, μB": 0.0, "relaxation volume, Å³": 6.4, "atoms around the guest (x y z from it, Å)": "Si -1.71 0.70 1.92; Si 1.82 1.31 1.49; Si 1.83 0.97 -1.74; Si -1.85 0.79 -1.80; Si -0.01 -2.16 -1.80; Si -1.83 -2.14 0.02; Si 1.83 -2.15 0.02; Si -0.11 -2.16 1.82; Si -1.85 2.27 0.05; Si 1.84 2.94 -0.08"}, "path": {"about": "Energies here are r²SCAN's with the quicker settings, over form A, which is the lowest with the final ones. These hops can be repeated without end, and each round advances the guest by 3.67 Å along [0 0 1] on average.", "forms": {"A": {"energy, eV": 0.0, "form": "The guest is on a site of Zr, 0.03 Å from its centre. Empty site: Zr (3.7 Å from the guest)."}, "B": {"energy, eV": 0.04, "form": "The guest is on a site of Zr, 0.01 Å from its centre. Empty site: Zr (5.2 Å from the guest)."}, "C": {"energy, eV": 0.01, "form": "The guest is on a site of Zr, 0.01 Å from its centre. Empty site: Zr (3.7 Å from the guest)."}}, "hops": [{"from": "A", "to": "B", "in which": "an atom of Zr moves 3.68 Å", "top, eV": 5.24}, {"from": "B", "to": "C", "in which": "an atom of Zr moves 3.72 Å", "top, eV": 5.24}, {"from": "C", "to": "B", "in which": "an atom of Zr moves 3.72 Å", "top, eV": 5.24}, {"from": "B", "to": "A", "in which": "an atom of Zr moves 3.68 Å", "top, eV": 5.24}, {"from": "A", "to": "A", "in which": "the guest moves 3.72 Å", "top, eV": 5.19}]}, "run_times": ["r²SCAN relaxation of the perfect supercell, in our DFT code (120 atoms): 83 s on 16 vCPUs (AMD EPYC).", "r²SCAN single points at the full cutoff, on the fine mesh with a search for lower electronic states, and on the coarse mesh, in our DFT code, 15 runs (119 to 120 atoms): 26 to 35 s each on one H100.", "single points in PBEsol, RPBE, optB86b-vdW, in our DFT code, 4 runs (119 to 120 atoms): 9 to 48 s each on one H100.", "relaxations of a reference crystal or molecule in each functional, in our DFT code, 8 runs (2 to 8 atoms): 5 to 55 s each on 8 vCPUs (AMD EPYC).", "a search for forms and paths with the learned potential PET-MAD-S 1.6, which only proposes structures (119 atoms): 3,303 s on 8 vCPUs (AMD EPYC).", "a stretch of the search for the lowest path, which is many r²SCAN relaxations and elastic bands, in our DFT code, 2 runs (119 atoms): 819 to 844 s each on one H100.", "a search for forms and paths with the learned potential PET-OMat-S 1.0, which only proposes structures (119 atoms): 1,383 s on 8 vCPUs (Intel Xeon).", "a search for single sites' forms with the learned potential PET-MAD-S 1.6, which only proposes structures, 2 runs (119 to 120 atoms): 74 to 249 s each on 4 vCPUs (AMD EPYC, Intel Xeon).", "r²SCAN relaxations of one site, in our DFT code, 2 runs (119 to 120 atoms): 113 to 412 s each on 8 vCPUs (AMD EPYC, AMD EPYC 9755)."]}